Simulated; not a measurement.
{"formula": "RbPbTiCl6", "space_group": "P1", "property": "magnetic ground state among collinear orders", "method": {"name": "r²SCAN+U+rVV10 (U = 1.4 eV on Ti)", "program": "dft", "known_error": "On oxides and halides with a U in our tests, it told rightly whether a magnet has a net moment or is an antiferromagnet in 158 of 184, missed measured ordered moments by 0.3 μB on average, and gave an order to 10 of 11 that really have none. Its competing phases and elements may have used any of our builds. Put on one zero, their energies agreed within 0.13 meV per atom in nine of ten, but about one magnetic run in fifty ended in another state."}, "notes": ["The moments are spins alone, and a site's is that within a sphere whose radius is about 0.4 of its atom's shortest bond.", "The values with spin–orbit coupling rest on a further run, with no atom moved and the spins started along c. All the others leave it out.", "In our tests on five chlorides and bromides, the gap in r²SCAN with a U was up to 1.5 eV too narrow.", "A U can give moments to a compound with one d electron that really has none, as it does the metal SrVO₃, and VO₂, whose ions really pair.", "With a U, an order of the d orbitals can distort a crystal far more than it really does."], "caution": "Some of these results are doubtful; see the notes after them.", "values": {"magnetic_order": "ferromagnetic", "kind_of_order_is_decided_in_this_method": false, "net_moment_μB_per_formula_unit": 1.0, "magnetisation_T": 0.049, "site_moments_μB": {"Ti": 0.82}, "with_spin_orbit": {"sizes_of_spin_moments_μB": {"Ti": 0.81}, "net_spin_moment_μB_per_formula_unit": 1.0}, "without_it_on_the_same_k_points": {"sizes_of_spin_moments_μB": {"Ti": 0.82}, "net_spin_moment_μB_per_formula_unit": 1.0}, "list_of_orders": [{"order": "spins opposed in none of the Ti–Ti pairs at 5.72 Å, none at 6.88 Å and all at 6.90 Å", "energy_meV_per_magnetic_atom": -0.3}, {"order": "spins opposed in none of the Ti–Ti pairs at 5.72 Å, all at 6.88 Å and none at 6.90 Å", "energy_meV_per_magnetic_atom": -0.2}, {"order": "spins opposed in all of the Ti–Ti pairs at 5.72 Å, none at 6.88 Å and all at 6.90 Å", "energy_meV_per_magnetic_atom": -0.1}, {"order": "spins opposed in all of the Ti–Ti pairs at 5.72 Å, all at 6.88 Å and none at 6.90 Å", "energy_meV_per_magnetic_atom": -0.1}, {"order": "parallel spins", "energy_meV_per_magnetic_atom": 0}]}, "structure": {"cell": {"a": 5.725, "b": 6.875, "c": 6.901, "alpha": 61.01, "beta": 89.94, "gamma": 89.64}, "sites": [["Rb", "1a", 0, 0, 0], ["Pb", "1a", 0.3948, 0.3238, 0.3323], ["Ti", "1a", 0.2973, 0.6674, 0.6634], ["Cl", "1a", 0.0474, 0.5447, 0.4595], ["Cl", "1a", 0.0496, 0.0054, 0.5366], ["Cl", "1a", 0.0506, 0.4625, 0.9992], ["Cl", "1a", 0.5176, 0.3284, 0.7564], ["Cl", "1a", 0.5203, 0.9004, 0.3305], ["Cl", "1a", 0.5222, 0.7632, 0.8915]], "relaxed_in": "r²SCAN+U+rVV10 (U = 1.4 eV on Ti)", "starting_structure": "a calculated one from the Alexandria database"}, "ground_state": {"method": "r²SCAN+U+rVV10", "program": "dft", "energy_above_hull_meV_per_atom": 23}, "notes_on_the_results": {"notes": ["By their coarse meshes of k-points, the list's energies can be several meV off.", "The lowest orders that were compared lie within 1 meV per magnetic atom of each other, so in this method the crystal would order only below about 10 K, if at all, unless other pairs of spins couple more strongly.", "The crystal's relaxation moved far from the starting structure.", "The crystal's relaxation began in space group P312 with 9 atoms in the primitive cell, and didn't keep that symmetry.", "The magnetic order is undecided, since the lowest states are too close to rank with confidence. One of them has opposed spins and no net moment, and the values are for another.", "No state is clearly lower than this one, of those found from 13 collinear starts. The list's distances and energies, per Ti, are from rougher runs with fewer k-points, on the structure relaxed from parallel spins. With the full k-points, and relaxed only where that promised a gain, the best other state lies 0.3 meV per Ti lower. That is so slight that parallel spins are shown by convention. The gap depends on the order: in r²SCAN+U+rVV10 and on the same k-points, another state, with opposed spins and no net moment, has a gap that is 0.06 eV wider. The list leaves out further states, from +0.1 up.", "The electrons with a U may settle in several states, and this is the lowest that a search found in this cell. The orbitals with a U have less symmetry than the starting structure, and the atoms were free to follow. A run that starts from free atoms' orbitals, with high parallel spins, ends instead in a metal. That lies 48 meV per atom above the lowest state that a search of the orbitals finds, with both on a starting guess that a learned potential had relaxed and DFT hadn't."]}}